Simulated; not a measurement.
{"formula": "Rh2MnSn", "space_group": "I4/mmm", "property": "relaxed structure and ground state", "method": {"name": "PBE", "program": "dft", "in_general": "The crystal is relaxed with density functional theory in a plane-wave PAW code, using PBE, a GGA functional, with spin. DFT starts from a learned potential's guess (PET-MAD or PET-OMat) where that lies near the starting structure, and from the starting structure too where the guess goes far. A few collinear magnetic orders are tried wherever a moment survives, and the relaxation keeps the starting symmetry unless such an order lowers it. All this is at 0 K, for perfectly ordered crystals, without zero-point energy, spin–orbit coupling, a Hubbard U or long-range dispersion forces."}, "structure": {"cell": {"a": 4.235, "c": 6.913}, "sites": [["Rh", "4d", 0, 0.5, 0.25], ["Mn", "2a", 0, 0, 0], ["Sn", "2b", 0, 0, 0.5]], "relaxed_in": "PBE", "starting_structure": "a measured one from the Crystallography Open Database", "before_relaxation": {"space_group": "Fm-3m", "cell": {"a": 6.242}, "sites": [["Rh", "8c", 0.25, 0.25, 0.25], ["Mn", "4a", 0, 0, 0], ["Sn", "4b", 0.5, 0.5, 0.5]]}}, "values": {"volume_Å3_per_atom": 15.49, "density_g_per_cm3": 10.17, "formation_energy_eV_per_atom": -0.41, "band_gap_eV": 0.0, "magnetic_order": "antiferromagnetic", "net_spin_moment_μB_per_formula_unit": 0.0, "largest_atomic_spin_moment_μB": 3.76}, "measured": ["Measured at an unlisted temperature, in space group Fm-3m: a = 6.242 Å (Suits, Solid State Communications 18, 423, 1976; COD 1539535). The relaxed volume is 2.0% larger. The relaxed crystal is less symmetric than the measured one: its cell's shape differs by strains of up to 9.6%."], "notes_on_the_results": {"notes": ["Relaxed Rh₂MnSn: space group I4/mmm, 4 atoms in the primitive cell, 15.49 Å³ per atom, 10.17 g/cm³", "The crystal began in space group Fm-3m with 4 atoms in the primitive cell, and lost some of that symmetry.", "Neighbours: Rh has 4 Mn at 2.73 Å, 4 Sn at 2.73 Å and 4 Rh at 2.99 Å [cuboctahedron]. Mn has 8 Rh at 2.73 Å and 4 Sn at 2.99 Å [cuboctahedron]. Sn has 8 Rh at 2.73 Å and 4 Mn at 2.99 Å [cuboctahedron].", "Formation energy: −0.410 eV per atom, from fcc Rh (space group Fm-3m), α-Mn (space group I-43m, taken as ferrimagnetic, unlike the real metal) and grey Sn (space group Fd-3m).", "Magnetism: antiferromagnetic, with no net moment. Spins are parallel out to 4.23 Å, and opposed in all of the Mn–Mn pairs at 4.57 Å and in none at 5.99 Å. The spins form alternating (001) layers, 3.5 Å apart. In the usual cubic axes of the undistorted crystal, they are (100) layers. The moments within atomic spheres, whose radii are about 0.4 of each atom's shortest bond and so grow with it, are Mn ±3.76, Sn ±0.03 μB.", "This is the lowest state found from six collinear starts. On the structure relaxed from parallel spins, rougher runs with fewer k-points give the states these energies in meV per Mn, by the share of Mn–Mn pairs that are opposed: parallel, 0; 1/4 at 4.45 Å and half at 6.29 Å, +41; 2/3 at 4.45 Å and 1/3 at 6.29 Å, +54; this order (2/3 at 4.45 Å and none at 6.29 Å), +57. With each relaxed and with the full k-points, this state lies 44 meV per Mn below parallel spins. The list leaves out further states, from +62 up.", "This order ends lower than in the list, after a relaxation that strains the crystal by up to 9.4%.", "A start with parallel spins that is relaxed from this order's structure ends 31 meV per Mn above it. So the larger difference holds a change of structure, and isn't counted as a coupling of the spins.", "Band gap (PBE): none, so it is a metal. Its electrons could fill whole bands, but these overlap the next by at least 1.14 eV. The density of states at the Fermi level, averaged over about 0.1 eV, is 0.22 per eV per atom."]}, "run_times": {"this_calculation": ["PBE single point, 10 runs (spin-polarised): from 4 s (4 atoms, 5×5×5 k-mesh) to 22 s (8 atoms, 720 k-points) on 4 vCPUs (Intel Xeon), summing to 1.7 min.", "PBE relaxation, 5 runs (spin-polarised): from 8 s (4 atoms, 9×9×9 k-mesh, 4 steps) to 38 s (8 atoms, 294 k-points, 8 steps) on 4 vCPUs (Intel Xeon), summing to 95 s.", "PBE relaxation, 2 runs (8 atoms, 720 k-points, spin-polarised): 9 s (5 steps) and 41 s (4 steps) on 16 vCPUs.", "PBE single point (4 atoms, 8×8×8 k-mesh, spin-polarised, light settings): 4 s on 4 vCPUs (Intel Xeon).", "PBE single point with band energies (8 atoms, 720 k-points, bands at 179 k-points, spin-polarised): 20 s on 16 vCPUs (Intel Xeon).", "Together these used 32 vCPU-minutes."]}}